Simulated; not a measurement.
{"material": "amorphous Ta₀.₉Sm₀.₁O₂.₄ on monolayer WS₂", "family": "amorphous insulators on monolayer channels", "design": {"channel": "WS2", "host": "Ta", "guest": "Sm", "share": 0.1, "nitrogen": 0}, "what": "one periodic stack of amorphous Ta₀.₉Sm₀.₁O₂.₄ and monolayer WS₂, with two interfaces", "formula": "Sm3Ta27W12H8O76S24", "method": "A stack is periodic, with one perfect trigonal prismatic sheet of 12 formula units between the two faces of a film of the insulator. The film was melted and quenched alone by the learned potential PET-MAD, with every mass set to 25 u, and four hydrogens on each face, which extra anions balance (two H₂O in an oxide). Restraints kept it within 21 Å, the anions apart, and each hydrogen on an anion near its face. That potential, with D3's dispersion, laid the sheet on the film and set the stack's height. Then r²SCAN+rVV10 relaxed its atoms for up to about eight steps at Γ, and r²SCAN at one other k-point lined up the sheet and the film's middle by the potentials at their atoms. The insulator's edges are medians over 6 cells of the glass alone, which PET-MAD quenched and r²SCAN relaxed. They are from PBE0 with 1/ε∞ of exact exchange, in one snapshot of PET-MAD's zero-point and 300 K vibrations. The sheet is cut from the 2H crystal, as r²SCAN+rVV10 relaxes that. Its edges are the free sheet's in HSE06, each moved as spin–orbit coupling moves r²SCAN's. The code is our DFT code, but for the crystal, the spin–orbit shifts and the glass's ε∞, which are VASP's.", "check_against_measurements": {"summary": "This method failed its check, against 20 barriers for holes by photoemission on MoS₂ and WS₂ of one or more layers. A change of insulator was 1.31 eV off (root mean square), where 0.5 was allowed and predicting no change gives 1.28. The values were 1.0 eV off, and the worst, one each of TiO₂ and ZnO, 2.5 eV. Three changes of channel on silica were 0.95 eV off, against 0.57. Six conduction edges by internal photoemission were from 0.4 eV too low to 1.4 eV too high. These figures are from before hydrogen was tethered to the anions in the melt. The channel's gap, which the barrier for electrons subtracts, is unchecked, as are the density, the permittivity and the bonds.", "properties": {}}, "known_limit": "Where our DFT code holds a lanthanide's 4f shell in the core, it uses pslibrary's PAW files with an added f projector. That projector was set by agreement with VASP, so a repeat in VASP isn't wholly independent.", "caveats": ["The barriers rest on the dipoles of the film's faces, which the potential and the assumed amount of hydrogen set, and the standard errors leave that out. The potential feels no long-range field, and nothing keeps a film unpolarised. So a stack's barriers are for the film's middle, between faces whose own can differ by 2 eV. An insulator that is grown on a sheet may meet it quite differently, and its screening of the sheet's gap isn't included.", "A stack has a gap if r²SCAN gives it over 0.3 eV at its one k-point. The others are averaged in, and the mean is unsound if they are the majority.", "The learned potential treated Sm as Y. DFT has Sm with its 4f shell in the core, so the edges leave out any 4f levels.", "By our own rule, a cell is partly crystallised if its cations' strongest Bragg peak is over half a perfect crystal's. Glassy ones have 0.15 to 0.4 of it, and some lie between.", "The hybrid's gaps of these glasses can miss those of real films by about 2 eV either way. Silica's is 9.9 eV against a measured 8.9 (Afanas'ev and Stesmans, 2000).", "The quick quench leaves defects in some films, such as molecules of water, or silicon with under four anions."], "this_stack": {"electron_barrier_ev": 0.803, "hole_barrier_ev": 2.78, "r2scan_gap_at_one_k_point_ev": 2.211}, "mean_of_all_stacks": {"electron_barrier_ev": 0.81, "hole_barrier_ev": 2.774, "percent_with_a_gap": 100.0}, "partly_crystallised": false, "strongest_bragg_peak_of_the_cations": 0.358, "closest_pair_across_without_hydrogen": {"atoms": "S–O", "angstrom": 2.85}, "hydrogens_on_no_anion": 0, "quench_ps": 14.1, "structure_from_learned_potential": {"lattice_angstrom": [[10.97, 0.0, 0.0], [-5.485, 9.5, 0.0], [0.0, 0.0, 25.578]], "sites_fractional": [["W", 0.1769, 0.6583, 0.0554], ["S", 0.8424, 0.3249, 0.9938], ["S", 0.842, 0.3243, 0.1158], ["W", 0.3429, 0.9915, 0.0549], ["S", 0.0091, 0.6573, 0.9953], ["S", 0.0083, 0.6591, 0.1153], ["W", 0.176, 0.1581, 0.0548], ["S", 0.8425, 0.8244, 0.9935], ["S", 0.842, 0.8241, 0.1158], ["W", 0.343, 0.4909, 0.0543], ["S", 0.0092, 0.1582, 0.9938], ["S", 0.0089, 0.1581, 0.1159], ["W", 0.5092, 0.8247, 0.0548], ["S", 0.1752, 0.4915, 0.9939], ["S", 0.1768, 0.4904, 0.1152], ["W", 0.5091, 0.3245, 0.0542], ["S", 0.1762, 0.9914, 0.9937], ["S", 0.1757, 0.9915, 0.1159], ["W", 0.6758, 0.6576, 0.0546], ["S", 0.3425, 0.3241, 0.9933], ["S", 0.3433, 0.3252, 0.1156], ["W", 0.8421, 0.991, 0.0548], ["S", 0.5097, 0.6582, 0.9935], ["S", 0.5091, 0.6575, 0.1157], ["W", 0.6754, 0.1574, 0.0546], ["S", 0.3419, 0.8241, 0.994], ["S", 0.3424, 0.8248, 0.1163], ["W", 0.8409, 0.4901, 0.0551], ["S", 0.509, 0.1578, 0.9934], ["S", 0.5097, 0.1591, 0.1157], ["W", 0.0092, 0.8261, 0.0548], ["S", 0.6763, 0.4916, 0.9935], ["S", 0.6748, 0.4908, 0.1155], ["W", 0.0086, 0.324, 0.0549], ["S", 0.6759, 0.991, 0.9934], ["S", 0.676, 0.9916, 0.1159], ["O", 0.1104, 0.2593, 0.7759], ["Ta", 0.4596, 0.6211, 0.449], ["Ta", 0.2577, 0.9623, 0.4092], ["Ta", 0.0048, 0.5958, 0.5983], ["O", 0.4937, 0.5401, 0.7999], ["Ta", 0.6759, 0.8607, 0.319], ["O", 0.8299, 0.7735, 0.4391], ["O", 0.3316, 0.6099, 0.5027], ["O", 0.9696, 0.3598, 0.4885], ["Ta", 0.6282, 0.0064, 0.4275], ["O", 0.6547, 0.4176, 0.4507], ["O", 0.0712, 0.7842, 0.586], ["O", 0.5711, 0.061, 0.7706], ["Ta", 0.9778, 0.6008, 0.7227], ["O", 0.6539, 0.4923, 0.5898], ["O", 0.5652, 0.3804, 0.8785], ["O", 0.0826, 0.9573, 0.3935], ["O", 0.853, 0.1009, 0.5754], ["O", 0.2127, 0.6008, 0.3033], ["Ta", 0.3512, 0.723, 0.3505], ["Ta", 0.1188, 0.3706, 0.719], ["O", 0.1452, 0.5675, 0.5695], ["Sm", 0.3267, 0.3016, 0.6047], ["O", 0.2228, 0.0626, 0.5739], ["O", 0.4847, 0.7392, 0.2824], ["O", 0.7601, 0.7423, 0.3118], ["O", 0.2693, 0.8432, 0.3578], ["Ta", 0.8546, 0.8638, 0.6858], ["O", 0.5957, 0.6063, 0.4917], ["O", 0.8602, 0.6044, 0.7814], ["Ta", 0.0347, 0.9291, 0.5641], ["Ta", 0.9333, 0.972, 0.4282], ["O", 0.209, 0.2912, 0.5338], ["O", 0.5415, 0.9135, 0.3574], ["O", 0.9062, 0.2921, 0.2845], ["O", 0.495, 0.6636, 0.3742], ["O", 0.7542, 0.9842, 0.6785], ["Ta", 0.5939, 0.7386, 0.7978], ["Ta", 0.144, 0.102, 0.7736], ["O", 0.5585, 0.8277, 0.456], ["O", 0.978, 0.7136, 0.8817], ["Ta", 0.3756, 0.6926, 0.5749], ["O", 0.1961, 0.8457, 0.4681], ["O", 0.5899, 0.8597, 0.8513], ["O", 0.6941, 0.2001, 0.3905], ["O", 0.9565, 0.9602, 0.6219], ["O", 0.3022, 0.1276, 0.4666], ["O", 0.4821, 0.7886, 0.7567], ["O", 0.4383, 0.5337, 0.5873], ["Ta", 0.8298, 0.1984, 0.5171], ["O", 0.6419, 0.129, 0.4952], ["Ta", 0.5913, 0.2897, 0.393], ["O", 0.2565, 0.5521, 0.7366], ["O", 0.0134, 0.9995, 0.4984], ["O", 0.8594, 0.4953, 0.6516], ["O", 0.0089, 0.0295, 0.721], ["O", 0.5096, 0.2269, 0.5674], ["O", 0.3603, 0.4168, 0.4357], ["O", 0.3634, 0.8499, 0.5629], ["O", 0.9358, 0.6062, 0.436], ["Ta", 0.8921, 0.7497, 0.8273], ["O", 0.1807, 0.3968, 0.2417], ["Ta", 0.7976, 0.1423, 0.641], ["Ta", 0.4769, 0.1399, 0.7156], ["O", 0.2933, 0.2188, 0.8274], ["Ta", 0.4802, 0.3607, 0.8193], ["O", 0.7798, 0.2797, 0.5824], ["Ta", 0.2262, 0.2478, 0.4664], ["O", 0.1521, 0.7278, 0.7559], ["O", 0.1244, 0.6548, 0.6653], ["O", 0.0321, 0.5147, 0.2033], ["O", 0.0349, 0.9424, 0.8161], ["O", 0.9375, 0.7541, 0.6957], ["Ta", 0.6488, 0.3312, 0.6142], ["O", 0.7548, 0.9909, 0.2714], ["O", 0.2895, 0.1002, 0.7349], ["O", 0.3915, 0.9438, 0.6989], ["O", 0.8158, 0.0608, 0.4664], ["O", 0.979, 0.4368, 0.7399], ["O", 0.7271, 0.7244, 0.8543], ["Ta", 0.7651, 0.5762, 0.2958], ["Sm", 0.3965, 0.032, 0.5217], ["O", 0.7041, 0.7278, 0.6431], ["O", 0.7864, 0.9638, 0.3806], ["Sm", 0.1105, 0.5916, 0.4765], ["O", 0.6425, 0.417, 0.3374], ["Ta", 0.3074, 0.7408, 0.7113], ["O", 0.07, 0.1803, 0.4228], ["O", 0.4868, 0.2756, 0.6646], ["O", 0.576, 0.7949, 0.5645], ["O", 0.553, 0.281, 0.7709], ["O", 0.6997, 0.5338, 0.2328], ["O", 0.6507, 0.1827, 0.6689], ["O", 0.4489, 0.9977, 0.4375], ["O", 0.831, 0.744, 0.5413], ["O", 0.9629, 0.2758, 0.6673], ["Ta", 0.8014, 0.606, 0.4771], ["O", 0.9379, 0.5776, 0.2966], ["Ta", 0.6394, 0.6628, 0.5745], ["O", 0.2667, 0.6246, 0.4115], ["O", 0.4068, 0.1592, 0.3766], ["O", 0.224, 0.3324, 0.6718], ["O", 0.76, 0.8031, 0.7585], ["O", 0.3739, 0.7017, 0.6495], ["Ta", 0.0314, 0.4807, 0.2698], ["O", 0.9011, 0.5534, 0.5337], ["H", 0.4717, 0.777, 0.2502], ["H", 0.8561, 0.1908, 0.278], ["H", 0.1778, 0.3978, 0.2037], ["H", 0.2764, 0.4648, 0.2512], ["H", 0.6367, 0.8675, 0.8841], ["H", 0.5464, 0.9608, 0.7687], ["H", 0.6127, 0.1028, 0.8036], ["H", 0.9823, 0.6854, 0.9174]]}, "structure_after_r2scan": {"lattice_angstrom": [[10.97, 0.0, 0.0], [-5.485, 9.5, 0.0], [0.0, 0.0, 25.578]], "sites_fractional": [["W", 0.2112, 0.6623, 0.0511], ["S", 0.8771, 0.3293, 0.989], ["S", 0.8754, 0.3274, 0.1117], ["W", 0.377, 0.9957, 0.0504], ["S", 0.044, 0.6617, 0.9904], ["S", 0.0434, 0.6638, 0.1116], ["W", 0.2107, 0.1627, 0.0504], ["S", 0.8768, 0.8295, 0.9891], ["S", 0.8771, 0.8292, 0.1119], ["W", 0.3773, 0.4953, 0.0503], ["S", 0.0437, 0.1626, 0.9891], ["S", 0.0438, 0.1624, 0.1119], ["W", 0.5436, 0.8287, 0.0505], ["S", 0.2104, 0.4957, 0.9893], ["S", 0.211, 0.4949, 0.1119], ["W", 0.5442, 0.3295, 0.0502], ["S", 0.2107, 0.9962, 0.9889], ["S", 0.2105, 0.9961, 0.1118], ["W", 0.7108, 0.6622, 0.0505], ["S", 0.3771, 0.3289, 0.9889], ["S", 0.3776, 0.3291, 0.1118], ["W", 0.8769, 0.9957, 0.0505], ["S", 0.5441, 0.6621, 0.989], ["S", 0.5438, 0.662, 0.1118], ["W", 0.71, 0.162, 0.05], ["S", 0.3769, 0.8287, 0.9893], ["S", 0.3776, 0.8294, 0.1122], ["W", 0.8761, 0.4949, 0.0509], ["S", 0.5432, 0.1623, 0.9888], ["S", 0.5441, 0.1627, 0.1115], ["W", 0.0437, 0.8302, 0.0504], ["S", 0.7111, 0.4962, 0.989], ["S", 0.7102, 0.4955, 0.112], ["W", 0.0433, 0.3289, 0.0506], ["S", 0.7101, 0.9948, 0.9889], ["S", 0.7102, 0.9959, 0.1117], ["O", 0.0761, 0.2492, 0.7805], ["Ta", 0.447, 0.6261, 0.4502], ["Ta", 0.2526, 0.9758, 0.4034], ["Ta", 0.989, 0.5871, 0.6005], ["O", 0.4912, 0.5472, 0.7985], ["Ta", 0.6645, 0.8475, 0.3202], ["O", 0.8142, 0.7698, 0.4421], ["O", 0.3171, 0.6067, 0.505], ["O", 0.9597, 0.3557, 0.49], ["Ta", 0.6293, 0.011, 0.4251], ["O", 0.6351, 0.4044, 0.4555], ["O", 0.059, 0.7755, 0.5842], ["O", 0.5598, 0.0592, 0.7733], ["Ta", 0.9613, 0.5991, 0.7247], ["O", 0.6394, 0.4928, 0.5942], ["O", 0.5564, 0.3879, 0.8791], ["O", 0.0683, 0.9528, 0.3927], ["O", 0.843, 0.0999, 0.5785], ["O", 0.1974, 0.5982, 0.3061], ["Ta", 0.3411, 0.7249, 0.3502], ["Ta", 0.103, 0.3701, 0.7245], ["O", 0.1289, 0.5578, 0.5728], ["Sm", 0.3095, 0.2953, 0.6084], ["O", 0.2116, 0.0562, 0.574], ["O", 0.4718, 0.7365, 0.2834], ["O", 0.7377, 0.7205, 0.3144], ["O", 0.2672, 0.8514, 0.3557], ["Ta", 0.8478, 0.8684, 0.6869], ["O", 0.5811, 0.608, 0.4932], ["O", 0.8461, 0.6081, 0.7827], ["Ta", 0.0237, 0.9223, 0.5644], ["Ta", 0.9212, 0.9659, 0.4294], ["O", 0.1906, 0.2867, 0.5347], ["O", 0.5358, 0.9146, 0.3575], ["O", 0.8985, 0.283, 0.2832], ["O", 0.488, 0.6674, 0.3761], ["O", 0.7587, 0.9978, 0.6827], ["Ta", 0.5874, 0.7445, 0.7986], ["Ta", 0.1345, 0.1083, 0.775], ["O", 0.5299, 0.8348, 0.4576], ["O", 0.9671, 0.7164, 0.8818], ["Ta", 0.3585, 0.6862, 0.5767], ["O", 0.2065, 0.8593, 0.4637], ["O", 0.5774, 0.8641, 0.8512], ["O", 0.6987, 0.2037, 0.3917], ["O", 0.9477, 0.9579, 0.6217], ["O", 0.2952, 0.1377, 0.4647], ["O", 0.4709, 0.7888, 0.7572], ["O", 0.4246, 0.5326, 0.5897], ["Ta", 0.821, 0.1949, 0.5191], ["O", 0.6351, 0.1258, 0.4969], ["Ta", 0.5683, 0.2641, 0.4003], ["O", 0.2408, 0.5514, 0.742], ["O", 0.0043, 0.9937, 0.4988], ["O", 0.8428, 0.4905, 0.6543], ["O", 0.0105, 0.0307, 0.719], ["O", 0.5003, 0.2299, 0.5689], ["O", 0.3431, 0.4231, 0.4368], ["O", 0.3399, 0.8392, 0.5642], ["O", 0.9152, 0.6037, 0.4365], ["Ta", 0.8834, 0.7562, 0.8283], ["O", 0.1766, 0.389, 0.247], ["Ta", 0.7951, 0.1513, 0.6434], ["Ta", 0.4668, 0.1382, 0.7189], ["O", 0.2863, 0.2341, 0.8252], ["Ta", 0.4764, 0.3688, 0.819], ["O", 0.7727, 0.283, 0.5835], ["Ta", 0.2127, 0.2512, 0.4666], ["O", 0.1376, 0.7272, 0.7567], ["O", 0.1067, 0.6516, 0.667], ["O", 0.0366, 0.5072, 0.2017], ["O", 0.0271, 0.9498, 0.8174], ["O", 0.9223, 0.7507, 0.6955], ["Ta", 0.6372, 0.3301, 0.6166], ["O", 0.7496, 0.9741, 0.272], ["O", 0.2833, 0.0982, 0.7392], ["O", 0.3818, 0.9413, 0.701], ["O", 0.8055, 0.0548, 0.4679], ["O", 0.9613, 0.4347, 0.7436], ["O", 0.7197, 0.7334, 0.8554], ["Ta", 0.7394, 0.5501, 0.2988], ["Sm", 0.3888, 0.0304, 0.5201], ["O", 0.6915, 0.7349, 0.6449], ["O", 0.7722, 0.9582, 0.3824], ["Sm", 0.0983, 0.5962, 0.4776], ["O", 0.6333, 0.4014, 0.3472], ["Ta", 0.2946, 0.7393, 0.7137], ["O", 0.0559, 0.176, 0.4236], ["O", 0.4769, 0.2728, 0.6674], ["O", 0.5594, 0.7928, 0.5666], ["O", 0.5477, 0.2829, 0.7724], ["O", 0.6532, 0.4925, 0.2397], ["O", 0.6422, 0.1825, 0.6702], ["O", 0.4606, 0.044, 0.4308], ["O", 0.8153, 0.7396, 0.5435], ["O", 0.9647, 0.2915, 0.6658], ["Ta", 0.7807, 0.5958, 0.4794], ["O", 0.9155, 0.559, 0.2921], ["Ta", 0.6267, 0.6636, 0.5773], ["O", 0.2615, 0.6314, 0.4125], ["O", 0.3826, 0.1619, 0.3702], ["O", 0.2155, 0.3246, 0.6832], ["O", 0.7546, 0.8094, 0.7593], ["O", 0.3538, 0.6934, 0.6518], ["Ta", 0.0227, 0.4726, 0.2684], ["O", 0.8824, 0.5479, 0.5351], ["H", 0.4676, 0.7792, 0.2509], ["H", 0.8538, 0.184, 0.2735], ["H", 0.1881, 0.3962, 0.2094], ["H", 0.2704, 0.446, 0.2609], ["H", 0.6228, 0.8741, 0.8846], ["H", 0.535, 0.9588, 0.7713], ["H", 0.6059, 0.1028, 0.8057], ["H", 0.9942, 0.6869, 0.9135]]}, "definitions": "The barrier for holes is the channel's valence edge less the insulator's, and that for electrons is the insulator's conduction edge less the channel's. By our own rule, the glass's valence edge passes over one filled level for every 20 anions, which in oxides usually puts it 0.2 to 0.7 eV under the highest, and with nitrogen can put it further. Its conduction edge passes over up to as many empty levels that are spread over fewer than ten atoms.", "run_times": ["r²SCAN and HSE06 on the channel in our DFT code, 2 runs (3 to 12 atoms): 22 to 28 s each on 16 vCPUs (AMD EPYC, Intel Xeon).", "melt, quench and vibrations of the glass with PET-MAD, 6 runs (102 atoms): 1,715 to 2,418 s each on 4 vCPUs (AMD EPYC).", "r²SCAN relaxation of the glass in our DFT code, 6 runs (102 atoms): 250 to 516 s each on 16 vCPUs (AMD EPYC, Intel Xeon).", "levels of the glass in our DFT code, once with HSE06 and twice with dielectric-dependent PBE0, 6 runs (102 atoms): 305 to 469 s each on 16 vCPUs (AMD EPYC, Intel Xeon).", "melt and quench of the film with PET-MAD, 16 runs (114 atoms): 1,420 to 2,032 s each on 4 vCPUs (AMD EPYC).", "relaxation of the sheet on the film with PET-MAD and D3, 16 runs (150 atoms): 316 to 597 s each on 4 vCPUs (AMD EPYC).", "r²SCAN+rVV10 relaxation of the stack in our DFT code, 16 runs (150 atoms): 61 to 243 s each on 16 vCPUs (AMD EPYC, Intel Xeon)."]}